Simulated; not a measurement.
{"formula": "BS2", "space_group": "P2_1/c", "property": "point defect", "of": {"defect": "O on S's site", "site": ["S", "4e", 0.245, 0.0329, 0.2728]}, "method": {"name": "r²SCAN+rVV10 supercell at one k-point, searched from several starting structures in PBEsol, corrected for its size, and set against HSE06's band edges", "program": "VASP 6.6.1, with our DFT code for the band edges and the permittivity, and pydefect 0.10.1 for the correction"}, "notes": ["Charges from +2 to −2 were calculated, in a supercell of 72 atoms whose images lie 10.5 Å apart. There, at one mean-value k-point, away from Γ, VASP relaxed 17 defect structures with PBEsol, and then, with r²SCAN+rVV10, the best at each charge that the defect held. A relaxation stops, often at its first step in the second functional, once it is predicted to gain under 4 meV more in the first or 8 meV in the second, and that gain is counted. One that runs out of steps may have up to 50 meV left. The size correction (after Kumagai and Oba) uses a static permittivity of 2.9 to 6.7 by axis. Of three sites it is on the one that is lowest at a charge of 0, by 0.16 and 1.14 eV in PBEsol. Its other charges were started only there, and on another site its levels may differ. Of the four sites that S has, only three were calculated.", "O₂ is taken as no richer than at 1000 K and 1 bar, and all else is at 0 K.", "An electron that might trap itself beside it wasn't sought. Only the nearest neighbours are listed, so longer bonds may be left out. HSE06 often makes so wide a gap too narrow, by a few tenths of an eV or, in the widest, by over 2 eV, so levels may lie further from one edge or both than is given, and one just inside the true gap may be missed. The edges' error also passes into the formation energies of charged states, and of those with a shallow or localised carrier.", "The remaining notes are on the crystal's structure and ground state.", "The gap in r²SCAN+rVV10 is typically 20 to 30% too narrow, by our tests."], "structure": {"cell": {"a": 6.806, "b": 10.544, "c": 7.683, "beta": 117.68}, "sites": [["B", "4e", 0.02, 0.1344, 0.2516], ["B", "4e", 0.1728, 0.6334, 0.7655], ["S", "4e", 0.0832, 0.1977, 0.759], ["S", "4e", 0.2451, 0.5857, 0.2753], ["S", "4e", 0.245, 0.0329, 0.2728], ["S", "4e", 0.3886, 0.7393, 0.7845]], "relaxed_in": "r²SCAN+rVV10", "starting_structure": "a calculated one from the Materials Cloud three-dimensional crystals database, as copied in the data set Massive Atomic Diversity"}, "values": {"host_band_gap_eV": 3.27, "stable_charges": [0], "transition_levels": [], "formation_energy_with_fermi_level_at_valence_band_top_eV": {"0": 0.5, "-2": 7.43}, "formation_energy_with_fermi_level_in_mid_gap_eV": 0.5, "growth_for_these_energies": {"favours_the_defect": "most", "chemical_potentials_from_elements_at_0_K_eV": {"O": -3.4, "S": 0.0}, "in_equilibrium_with": ["elemental S", "solid B₂O₃ from the Materials Project"]}}, "ground_state": {"method": "r²SCAN+rVV10", "program": "our DFT code", "energy_above_hull_meV_per_atom": 0, "magnetic_order": "none"}, "notes_on_the_results": {"notes": ["Aligned by the mean electrostatic potential, HSE06's valence-band top lies 0.38 eV below r²SCAN+rVV10's, and its conduction-band bottom 0.23 eV above r²SCAN+rVV10's, whose gap is 2.65 eV with the supercell's settings. Unless it is said below, a deep level stays put while those edges move, so its depth changes by that edge's shift.", "The defect is neutral at every Fermi level, with no level in the gap. No negative state was found to be stable in the gap (though the crossing (0/−2) lies only 0.20 eV inside the conduction band).", "At a charge of 0, it has 2 B at 1.38 Å, where S had 2 B at 1.81 Å, and lies 0.6 Å off the site."], "on_the_method": {"known_error": "This sort of defect wasn't checked systematically, but donors' levels deeper than 0.1 eV were 0.4 eV from measured ones on average, and anion vacancies' 0.6 eV; formation energies were 0.5 eV off for Schottky and Frenkel pairs, nearly all in halides, and a like calculation of neutral oxygen vacancies was 0.8 eV off."}}, "run_times": {"this_property": ["Our DFT code, r²SCAN single point (24 atoms, 24 k-points): 14 s on 4 vCPUs (AMD EPYC).", "Our DFT code, r²SCAN single point (24 atoms, 90 k-points): 12 s on 16 vCPUs (AMD EPYC).", "Our DFT code, r²SCAN single point with band energies, 3 runs (24 atoms, 24 k-points): from 9 s (bands at 43 k-points) to 16 s (bands at 73 k-points) on 16 vCPUs (AMD EPYC), summing to 35 s.", "Our DFT code, HSE06 single point with band energies (24 atoms, 24 k-points, bands at 3 k-points): 82 s on 32 vCPUs (AMD EPYC).", "Our DFT code, r²SCAN single point with band energies (24 atoms, 48 k-points, bands at 4 k-points): 9 s on 16 vCPUs (AMD EPYC).", "Our DFT code, r²SCAN DFPT Γ-point phonons, permittivity and Born charges with their ground state (24 atoms, 32 k-points, further k-points of its own for the field's response): 64 s on 16 vCPUs (AMD EPYC).", "pydefect, finite-size charge corrections, 13 runs: 2 to 4 s each on 4 vCPUs (AMD EPYC), summing to 39 s.", "Its runs, timed or not, include those on the perfect crystal, and any on an element, but not those behind its hull of competing phases."]}}